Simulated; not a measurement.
{"material": "amorphous La₇₁Si₂₉ oxide", "family": "amorphous high-κ oxides", "design": {"base": "La", "second": "Si", "second_percent": 29, "third": null, "third_percent": 0, "fourth": null, "fourth_percent": 0, "nitrogen": 0}, "nominal_atomic_percent": {"La": 26.84, "O": 62.19, "Si": 10.96}, "method": "One cell of this glass, which learned potentials quenched from the melt and DFT then relaxed. One cell's values scatter about the glass's. Springs kept the hot anions from pairing. So fast a quench leaves more disorder than a real glass has, and the composition may really crystallise or unmix. VASP then calculated the cells in r²SCAN+rVV10 at one k-point, without spin. A cell counts as relaxed if no force is over 0.15 eV/Å. A learned potential proposes how the ions follow a strain or a field, and directions in which it slides are pinned. That can leave one cell's modulus a fifth too high. The moduli are Voigt's averages, an upper bound. Neighbours are counted within 1.32 times the cation's usual distance to its three nearest anions, and their means are over the cations. The mean bond length averages each kind of bond's median. The formation energy is from the elements' crystals and molecules, whose runs had their own cutoff and k-meshes, with no correction. The electrons' responses are plain r²SCAN's. The spectrum is of independent electrons on a finer mesh, with the empty bands raised by HSE06's shift. Tauc's line is fitted where α is 30,000 to 200,000 per cm, and no gap is given where it ends well below the cells' lowest transitions. The index is at 633 nm, from ε∞ in a finite field, with that spectrum's dispersion.", "check_against_measurements": {"summary": "Against measurements on dense films and bulk glasses of oxides and oxynitrides, this method's mean error, and its root-mean-square error in a change, were: density 1% low and 5% (45 cases); Young's modulus 18% low and 21% (29 cases); index 1% high and 3% (34 cases); dielectric constant κ 3% low and 37% (76 cases); Tauc gap 13% low and 23% (31 cases, and 1 with no value). Over amorphous materials of all sorts, they were 1% high and 2% for 50 bond lengths, and 1% high and 13% for 53 coordination numbers. No formation energy or thermal conductivity was compared.", "properties": {"density": {"bar": "met", "least_change_taken_as_resolved": "12%"}, "Young's modulus": {"bar": "missed, with an error in a change of 21% (23% among films), against a bar of 11% and 64% for predicting no change", "least_change_taken_as_resolved": "26%"}, "refractive index": {"bar": "missed, with an error in a change of 4.1% among films, against a bar of 3.5% and 19% for predicting no change", "least_change_taken_as_resolved": "7%"}, "dielectric constant κ": {"bar": "missed, with an error in a change of 37% (45% among films), against a bar of 15% and 90% for predicting no change", "least_change_taken_as_resolved": "57%"}, "Tauc gap": {"bar": "missed, with an error in a change of 23%, against a bar of 9% and 39% for predicting no change", "least_change_taken_as_resolved": "26%"}, "mean bond length": {"bar": "missed, with an error in a change of 2.7% among films, against a bar of 2% and 22% for predicting no change", "least_change_taken_as_resolved": "4%"}, "mean coordination number": {"bar": "missed, with an error in a change of 13% (15% among films), against a bar of 10% and 69% for predicting no change", "least_change_taken_as_resolved": "17%"}}}, "known_limit": "In the comparison with measurements, five of nine films with much La or Zr had a calculated κ of 1.6 to 1.8 times the measured one, though two of LaLuO₃ had a third too little. So a rise in κ that comes from adding either may not be real.", "atoms_in_the_cell": {"La": 28, "O": 64, "Si": 11}, "density_g_per_cm3": 5.515, "youngs_modulus_gpa": 73.634, "mean_coordination": 6.282, "mean_bond_length_angstrom": 2.368, "formation_energy_ev_per_atom": -3.575, "static_dielectric_constant": 20.289, "refractive_index": 1.945, "tauc_gap_ev": 5.565, "bulk_modulus_gpa": 83.421, "shear_modulus_gpa": 27.213, "electronic_dielectric_constant": 3.686, "hse06_gap_between_levels_at_gamma_ev": 4.73, "failures": [], "structure_from_the_learned_potential": {"cubic_cell_side_angstrom": 11.655, "positions_angstrom": {"La": [[7.329, 6.802, 9.115], [6.735, 5.694, 1.639], [7.23, 2.788, 9.845], [9.677, 1.041, 11.579], [9.841, 5.2, 11.078], [0.404, 9.022, 5.804], [1.043, 2.954, 1.83], [10.878, 7.69, 2.412], [5.806, 0.939, 6.734], [9.454, 0.559, 7.73], [3.578, 3.422, 4.607], [8.821, 10.593, 4.345], [10.229, 9.166, 10.437], [2.314, 6.008, 7.873], [2.011, 6.017, 11.549], [3.392, 9.619, 8.319], [4.907, 8.781, 2.033], [1.938, 9.654, 0.329], [0.056, 5.064, 4.994], [0.069, 3.402, 8.525], [11.407, 1.533, 4.781], [6.486, 11.073, 10.509], [4.647, 7.432, 5.334], [3.63, 2.569, 9.849], [3.145, 11.432, 3.765], [8.236, 3.328, 5.56], [8.254, 7.047, 5.368], [6.613, 1.492, 2.569]], "O": [[3.463, 10.576, 1.672], [11.163, 8.554, 8.332], [5.567, 10.414, 7.977], [0.971, 0.703, 2.706], [5.045, 7.533, 9.109], [10.137, 0.177, 2.767], [7.717, 9.31, 8.957], [9.775, 3.122, 9.86], [11.542, 11.008, 0.65], [6.886, 5.353, 6.969], [2.91, 3.96, 0.643], [9.239, 6.801, 7.644], [9.121, 7.272, 10.512], [2.807, 8.047, 6.82], [4.206, 5.313, 6.572], [2.713, 7.78, 10.134], [6.859, 10.503, 2.209], [1.346, 4.232, 6.751], [0.135, 6.747, 6.712], [2.618, 7.632, 1.884], [0.404, 9.82, 2.954], [4.224, 9.326, 4.167], [9.045, 9.055, 2.401], [7.912, 3.609, 2.673], [4.567, 6.686, 0.056], [1.18, 1.74, 10.273], [10.417, 3.388, 3.56], [4.959, 2.465, 0.178], [9.45, 5.55, 1.965], [5.277, 3.983, 8.644], [10.04, 8.431, 4.828], [10.196, 3.248, 1.046], [1.053, 5.59, 2.151], [3.209, 5.867, 3.898], [5.131, 3.989, 2.363], [3.361, 2.138, 2.376], [5.624, 3.273, 6.021], [2.106, 4.509, 9.674], [2.06, 1.444, 5.503], [10.378, 2.592, 6.587], [8.31, 0.543, 9.708], [5.563, 1.206, 9.452], [7.565, 5.004, 10.966], [7.902, 1.186, 4.508], [11.335, 5.878, 9.101], [4.867, 1.082, 4.496], [2.228, 10.731, 6.486], [1.845, 10.811, 9.789], [6.349, 6.931, 3.64], [9.432, 5.243, 5.138], [6.64, 8.309, 6.71], [10.932, 11.574, 9.631], [0.996, 7.272, 4.059], [1.375, 3.405, 3.933], [7.684, 2.106, 7.501], [3.475, 1.093, 7.747], [0.142, 7.909, 0.243], [7.742, 10.755, 6.649], [0.866, 0.877, 7.869], [10.651, 11.172, 5.726], [7.529, 1.376, 0.467], [4.544, 9.322, 11.03], [8.504, 10.254, 0.108], [7.002, 8.174, 0.949]], "Si": [[5.515, 4.492, 7.118], [0.82, 0.366, 9.491], [6.957, 9.649, 7.563], [9.473, 3.934, 2.361], [7.865, 9.48, 1.388], [4.141, 3.164, 1.371], [2.074, 6.593, 3.018], [2.198, 0.648, 6.887], [11.547, 11.196, 2.27], [4.351, 7.775, 10.538], [10.8, 6.989, 8.002]]}}, "structure_relaxed_by_dft": {"cubic_cell_side_angstrom": 11.629, "positions_angstrom": {"La": [[7.312, 6.79, 9.079], [6.692, 5.674, 1.603], [7.212, 2.775, 9.834], [9.661, 1.02, 11.562], [9.82, 5.199, 11.047], [0.39, 9.008, 5.78], [1.029, 2.948, 1.813], [10.847, 7.654, 2.417], [5.794, 0.94, 6.724], [9.437, 0.553, 7.709], [3.573, 3.407, 4.609], [8.788, 10.576, 4.331], [10.239, 9.152, 10.409], [2.306, 5.989, 7.857], [1.998, 6.0, 11.521], [3.379, 9.6, 8.312], [4.915, 8.76, 2.038], [1.948, 9.624, 0.353], [0.061, 5.047, 4.982], [0.068, 3.379, 8.508], [11.37, 1.525, 4.75], [6.472, 11.039, 10.512], [4.626, 7.414, 5.321], [3.622, 2.564, 9.849], [3.137, 11.409, 3.762], [8.227, 3.324, 5.548], [8.224, 7.038, 5.345], [6.591, 1.494, 2.562]], "O": [[3.469, 10.558, 1.675], [11.134, 8.547, 8.298], [5.532, 10.392, 7.945], [0.973, 0.698, 2.692], [5.041, 7.526, 9.082], [10.103, 0.182, 2.736], [7.688, 9.288, 8.941], [9.76, 3.122, 9.83], [11.522, 10.956, 0.636], [6.886, 5.347, 6.96], [2.901, 3.956, 0.657], [9.222, 6.765, 7.614], [9.121, 7.258, 10.453], [2.811, 8.03, 6.814], [4.2, 5.3, 6.55], [2.708, 7.761, 10.119], [6.843, 10.493, 2.182], [1.348, 4.213, 6.742], [0.145, 6.731, 6.688], [2.636, 7.61, 1.874], [0.404, 9.796, 2.974], [4.218, 9.313, 4.166], [9.013, 9.016, 2.405], [7.891, 3.602, 2.652], [4.584, 6.658, 0.061], [1.179, 1.748, 10.3], [10.4, 3.37, 3.538], [4.971, 2.477, 0.193], [9.434, 5.55, 1.946], [5.262, 3.967, 8.624], [9.988, 8.423, 4.823], [10.191, 3.237, 1.03], [1.027, 5.583, 2.145], [3.188, 5.845, 3.901], [5.11, 3.975, 2.397], [3.349, 2.11, 2.376], [5.632, 3.27, 5.998], [2.103, 4.495, 9.662], [2.038, 1.441, 5.484], [10.351, 2.599, 6.558], [8.292, 0.529, 9.683], [5.529, 1.187, 9.461], [7.549, 4.999, 10.928], [7.9, 1.187, 4.508], [11.33, 5.857, 9.081], [4.862, 1.081, 4.498], [2.201, 10.709, 6.487], [1.852, 10.793, 9.788], [6.305, 6.941, 3.597], [9.405, 5.246, 5.061], [6.611, 8.281, 6.686], [10.905, 11.552, 9.622], [0.991, 7.269, 4.053], [1.374, 3.393, 3.912], [7.669, 2.109, 7.499], [3.466, 1.117, 7.728], [0.134, 7.868, 0.248], [7.722, 10.727, 6.628], [0.86, 0.901, 7.881], [10.621, 11.153, 5.71], [7.51, 1.349, 0.466], [4.531, 9.306, 11.016], [8.52, 10.236, 0.104], [6.983, 8.163, 0.907]], "Si": [[5.51, 4.484, 7.101], [0.823, 0.378, 9.506], [6.927, 9.622, 7.544], [9.455, 3.931, 2.345], [7.857, 9.455, 1.372], [4.13, 3.153, 1.388], [2.067, 6.58, 3.011], [2.18, 0.66, 6.88], [11.52, 11.162, 2.26], [4.352, 7.753, 10.52], [10.782, 6.971, 7.98]]}}, "run_times": ["melt and quench on the learned potential PET-MAD-S 1.6 (with VASP's single points, to correct its pressure), 6 runs (98 to 103 atoms): 5,985 to 9,061 s each on 4 vCPUs (AMD EPYC, Intel Xeon).", "r²SCAN+rVV10 relaxation in VASP, 6 runs (98 to 103 atoms): 505 to 1,500 s each on 16 vCPUs (AMD EPYC, Intel Xeon).", "r²SCAN response to a field in VASP, 4 runs (98 to 103 atoms): 2,466 to 3,856 s each on 16 vCPUs (AMD EPYC, Intel Xeon).", "r²SCAN+rVV10 force constants in VASP, 4 runs (98 to 103 atoms): 580 to 3,560 s each on 16 vCPUs (AMD EPYC, Intel Xeon).", "r²SCAN+rVV10 elastic constants in VASP, 6 runs (98 to 103 atoms): 1,673 to 3,250 s each on 16 vCPUs (AMD EPYC, Intel Xeon).", "HSE06 levels in VASP, 4 runs (98 to 103 atoms): 325 to 555 s each on 16 vCPUs (AMD EPYC, Intel Xeon).", "r²SCAN optical spectrum in VASP, 4 runs (98 to 103 atoms): 952 to 1,930 s each on 16 vCPUs (AMD EPYC)."]}